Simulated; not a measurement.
{"formula": "C13H10N2O3", "space_group": "P-1", "property": "electric field gradients and quadrupole couplings", "method": {"name": "r²SCAN+rVV10", "program": "dft", "known_error": "In our tests on 74 crystals, 83 quadrupole couplings of various elements lay typically 10% from the measured ones, and within 25% four times in five, though small ones can be far off."}, "notes": ["The gradients are for atoms at rest. Vzz is the tensor's principal value of largest size. A coupling is the size of eQVzz/h, for the isotope's tabulated quadrupole moment Q (Stone, IAEA, INDC(NDS)-0833, 2021). A site's number counts its element's sites in the structure's order.", "Our tests had no ²H, and no ¹⁴N in a molecule. Where water or a CH₃, NH₃ or NH₄ group turns, a measured coupling is an average, and can be far smaller."], "caution": "The crystal's structure or ground state is in some doubt; see the notes after the results.", "values": {"sites": {"C1": {"Vzz_1e21_V_per_m2": 3.06, "asymmetry": 0.03}, "C2": {"Vzz_1e21_V_per_m2": 2.59, "asymmetry": 0.25}, "C3": {"Vzz_1e21_V_per_m2": 3.16, "asymmetry": 0.08}, "C4": {"Vzz_1e21_V_per_m2": -3.05, "asymmetry": 0.09}, "C5": {"Vzz_1e21_V_per_m2": 3.4, "asymmetry": 0.26}, "C6": {"Vzz_1e21_V_per_m2": 3.06, "asymmetry": 0.1}, "C7": {"Vzz_1e21_V_per_m2": 3.21, "asymmetry": 0.09}, "C8": {"Vzz_1e21_V_per_m2": 2.57, "asymmetry": 0.26}, "C9": {"Vzz_1e21_V_per_m2": -3.19, "asymmetry": 0.54}, "C10": {"Vzz_1e21_V_per_m2": 2.72, "asymmetry": 0.44}, "C11": {"Vzz_1e21_V_per_m2": 3.21, "asymmetry": 0.54}, "C12": {"Vzz_1e21_V_per_m2": 3.33, "asymmetry": 0.26}, "C13": {"Vzz_1e21_V_per_m2": 3.28, "asymmetry": 0.11}, "H1": {"Vzz_1e21_V_per_m2": 3.22, "asymmetry": 0.19, "isotope": "2H", "quadrupole_coupling_size_MHz": 0.222, "highest_NQR_line_MHz": 0.178}, "H2": {"Vzz_1e21_V_per_m2": 2.89, "asymmetry": 0.05, "isotope": "2H", "quadrupole_coupling_size_MHz": 0.2, "highest_NQR_line_MHz": 0.152}, "H3": {"Vzz_1e21_V_per_m2": 2.79, "asymmetry": 0.07, "isotope": "2H", "quadrupole_coupling_size_MHz": 0.193, "highest_NQR_line_MHz": 0.148}, "H4": {"Vzz_1e21_V_per_m2": 2.81, "asymmetry": 0.04, "isotope": "2H", "quadrupole_coupling_size_MHz": 0.194, "highest_NQR_line_MHz": 0.148}, "H5": {"Vzz_1e21_V_per_m2": 2.81, "asymmetry": 0.08, "isotope": "2H", "quadrupole_coupling_size_MHz": 0.194, "highest_NQR_line_MHz": 0.149}, "H6": {"Vzz_1e21_V_per_m2": 2.85, "asymmetry": 0.04, "isotope": "2H", "quadrupole_coupling_size_MHz": 0.197, "highest_NQR_line_MHz": 0.15}, "H7": {"Vzz_1e21_V_per_m2": 2.89, "asymmetry": 0.04, "isotope": "2H", "quadrupole_coupling_size_MHz": 0.199, "highest_NQR_line_MHz": 0.152}, "H8": {"Vzz_1e21_V_per_m2": 2.82, "asymmetry": 0.04, "isotope": "2H", "quadrupole_coupling_size_MHz": 0.195, "highest_NQR_line_MHz": 0.148}, "H9": {"Vzz_1e21_V_per_m2": 2.86, "asymmetry": 0.05, "isotope": "2H", "quadrupole_coupling_size_MHz": 0.198, "highest_NQR_line_MHz": 0.151}, "H10": {"Vzz_1e21_V_per_m2": 2.93, "asymmetry": 0.06, "isotope": "2H", "quadrupole_coupling_size_MHz": 0.202, "highest_NQR_line_MHz": 0.155}, "O1": {"Vzz_1e21_V_per_m2": -22.5, "asymmetry": 0.63, "isotope": "17O", "quadrupole_coupling_size_MHz": 14.0, "highest_NQR_line_MHz": 3.92}, "O2": {"Vzz_1e21_V_per_m2": -15.1, "asymmetry": 0.3, "isotope": "17O", "quadrupole_coupling_size_MHz": 9.33, "highest_NQR_line_MHz": 2.75}, "O3": {"Vzz_1e21_V_per_m2": -22.4, "asymmetry": 0.62, "isotope": "17O", "quadrupole_coupling_size_MHz": 13.9, "highest_NQR_line_MHz": 3.91}, "N1": {"Vzz_1e21_V_per_m2": -6.92, "asymmetry": 0.3, "Vzz_axis": "at 86° to the line to its nearest atom, an H", "isotope": "14N", "quadrupole_coupling_size_MHz": 3.42, "highest_NQR_line_MHz": 2.82}, "N2": {"Vzz_1e21_V_per_m2": -2.44, "asymmetry": 0.03, "Vzz_axis": "at 62° to its shortest bond (to O)", "isotope": "14N", "quadrupole_coupling_size_MHz": 1.21, "highest_NQR_line_MHz": 0.914}}}, "structure": {"cell": {"a": 5.196, "b": 7.904, "c": 12.945, "alpha": 100.91, "beta": 98.59, "gamma": 92.15}, "sites": [["C", "2i", 0.0651, 0.4507, 0.1563], ["C", "2i", 0.0793, 0.3527, 0.7008], ["C", "2i", 0.1195, 0.441, 0.806], ["C", "2i", 0.1465, 0.6266, 0.3677], ["C", "2i", 0.2037, 0.9345, 0.8046], ["C", "2i", 0.1993, 0.8456, 0.701], ["C", "2i", 0.288, 0.4287, 0.2252], ["C", "2i", 0.3302, 0.5158, 0.3308], ["C", "2i", 0.4005, 0.063, 0.8475], ["C", "2i", 0.3936, 0.8838, 0.6434], ["C", "2i", 0.4089, 0.7889, 0.5336], ["C", "2i", 0.4043, 0.896, 0.2078], ["C", "2i", 0.4077, 0.9887, 0.3098], ["H", "2i", 0.0102, 0.754, 0.5011], ["H", "2i", 0.0336, 0.3818, 0.0743], ["H", "2i", 0.0472, 0.7439, 0.6673], ["H", "2i", 0.0587, 0.9049, 0.8516], ["H", "2i", 0.2227, 0.2687, 0.6706], ["H", "2i", 0.2975, 0.4281, 0.8584], ["H", "2i", 0.2566, 0.9634, 0.355], ["H", "2i", 0.2545, 0.7947, 0.1711], ["H", "2i", 0.4303, 0.343, 0.196], ["H", "2i", 0.5048, 0.4998, 0.3839], ["O", "2i", 0.2446, 0.1096, 0.0074], ["O", "2i", 0.3798, 0.2224, 0.4989], ["O", "2i", 0.4391, 0.7168, 0.0099], ["N", "2i", 0.1783, 0.719, 0.474], ["N", "2i", 0.4029, 0.1589, 0.956]], "relaxed_in": "r²SCAN+rVV10", "starting_structure": "a measured one from the Crystallography Open Database"}, "ground_state": {"method": "r²SCAN+rVV10", "program": "dft", "energy_above_hull_meV_per_atom": 314, "magnetic_order": "none"}, "notes_on_the_results": {"notes": ["By Löwdin's projections, N1's p orbital along the axis of Vzz holds 1.59 electrons, and the two across it 1.24 each on average; N2's p orbital along the axis of Vzz holds 1.13 electrons, and the two across it 1.06 each on average. These counts move charge from anions to cations, so they compare only between sites with like neighbours, and to about 0.03 electron. In our tests such counts followed large changes of a gradient, but not always those of about 10%.", "The remaining notes are on the crystal's structure and ground state.", "Its volume ends 8% smaller and its cell's b ends 6% shorter than in the measured structure from which it began. The calculation leaves out thermal and zero-point expansion.", "In our tests on crystals of molecules, so narrow a gap in r²SCAN+rVV10 was typically 25 to 40% narrower than HSE06's, which may itself be too narrow."]}, "run_times": {"this_property": ["r²SCAN+rVV10 single point with electric field gradients (56 atoms, 96 k-points): 16 s on 16 vCPUs (AMD EPYC).", "r²SCAN+rVV10 single point (56 atoms, 96 k-points): 25 s on 16 vCPUs (AMD EPYC).", "Together these used 11 vCPU-minutes."]}}